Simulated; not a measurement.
{"what": "Modifying a surface, as before an etch: added Cl, on bare tetragonal W₂N(001), of the β-Mo₂N type", "coverage": "1 Cl atom in the cell, which is 0.7 per nm², or 1/8 for each (1×1) cell of the unreconstructed face", "series": "The coverage changes, through 1, 4, 8, 12, 16 and 24 in the cell.", "method": "Plane-wave PAW DFT in our DFT code, with a smooth cutoff centred on 570 eV, a Γ-centred 3×3 mesh, a dipole correction, and Gaussian smearing of 0.2 eV, extrapolated to zero. Slabs and gases were relaxed in r²SCAN+rVV10. RPBE and rev-vdW-DF2 are single points on the r²SCAN+rVV10 structures and lattice, and of those only rev-vdW-DF2 has dispersion. The cell keeps the untreated lattice, so a modified layer can be strained. Energies have no zero-point, thermal or spin–orbit terms, and none is a barrier. Each slab's energy had a search for lower electronic states, spin-polarised ones included. Each gas is the lowest of a few shapes, in each functional's own lowest spin, which needn't be the measured ground state.", "starting_surface": "W₆₄N₃₂, over 146.5 Å². The slab was cut from the bulk crystal, with 4 atomic layers. The lowest 2 are held at the bulk's places. The best arrangements from annealing with the learned potential PET-MAD-S were at most 0.01 eV lower in DFT. This ordered crystal is a model of the cubic phase, whose N atoms are disordered.", "search": "Basin hopping with short anneals, on the learned potentials PET-MAD-XS and PET-MAD-S (1.6), which have no spin, tried 5,782 structures, with the added atoms on the surface, in its bonds and beneath it. The surface's own atoms could move, but none was added or lost. A structure didn't count if a molecule had come off, if two like added atoms had bonded, if one lay among the held atoms, or if it stood over 6 Å above the starting top. DFT calculated 8 of them and relaxed 6, with PET-MAD-S choosing the optimiser's steps. 1 other went uncalculated, for want of time. The lowest in this cell needn't be the real surface's form, nor one that it can reach.", "known_errors": "This surface's values haven't been checked against measurements. On elemental metals, r²SCAN+rVV10 overbound 14 measured adatoms by a mean 12% of their bonds (0.41 eV), and RPBE erred by 5%. Against nine measured enthalpies of reactions among main-group gases, the bare electronic energies were off by a mean 2% (0.16 eV) in r²SCAN+rVV10, 8% in RPBE, 5% in rev-vdW-DF2 and 2% in HSE06. Against four of tungsten's fluorides, which also lack spin–orbit coupling, r²SCAN+rVV10 overbound by a mean 7% (0.9 eV). Removal energies haven't been checked against measurements, and aren't etch rates. They can jump by several eV between coverages, with how well the hole heals. Of about 1,600 whose remaining atoms another calculation also reached, a fifth were over 10% lower with the rest in its lowest known form. RPBE's removal energies can be far below the others'. In one test each on Si, TiN and HfO₂, relaxing the slabs in RPBE at its own volume raised them by 1, 5 and 19% (up to 0.65 eV), which closed under a fifth of that difference. A second search, twice as hard and from another seed, ended over 0.05 eV a cell above or below the first in 3 of 78 plain overlayers, and in 33 of 76 rebuilt layers. Those 33 differed by a median 3% of the mean reaction energy (0.04 eV), and four by over 10%. On the same structures and one k-point, VASP differed from our DFT code by a mean 0.7% in both 173 reaction energies (0.01 eV) and 100 removal energies (0.03 eV).", "doubts": ["Some of these results are doubtful; see the notes after them."], "lowest_structure_in_r²SCAN+rVV10": "The added atoms lie on the surface, and break none of its back bonds.", "reaction_energies_eV (negative is downhill)": [{"reaction": "1/2 Cl₂(g) → Cl(surface)", "mean_from_the_starting_surface": {"r²SCAN+rVV10": -3.14, "RPBE": -2.35, "rev-vdW-DF2": -2.78}, "methods_on_its_sign": "they agree, but in r²SCAN+rVV10 the starting surface's own lower form could account for its being downhill"}, {"reaction": "Cl(g) → Cl(surface)", "mean_from_the_starting_surface": {"r²SCAN+rVV10": -4.45, "RPBE": -3.65, "rev-vdW-DF2": -4.2}, "methods_on_its_sign": "they agree, but in r²SCAN+rVV10 the starting surface's own lower form could account for its being downhill"}, {"reaction": "HCl(g) → Cl(surface) + 1/2 H₂(g)", "mean_from_the_starting_surface": {"r²SCAN+rVV10": -2.18, "RPBE": -1.45, "rev-vdW-DF2": -1.92}, "methods_on_its_sign": "they agree, but in r²SCAN+rVV10 the starting surface's own lower form could account for its being downhill"}], "taking_off_an_atom": {"about": "The energy to take one atom of the surface into the gas, alone or with ligands from within 5 Å. PET-MAD-S ranked up to 12 unlike atoms that have enough within that reach, mostly with only their own and the nearest others, and DFT relaxed what the easiest of those left behind. That had no further search, so each value is an upper bound on its reaction's energy in this cell. A lone atom was taken from a modified site. Bonds and moves are net changes, since a like atom can drop into the hole. Only these products were tried.", "from_this_surface": [{"leaves_as": "W(g)", "its_unpaired_electrons_in_r²SCAN+rVV10": 6, "energy_eV": {"r²SCAN+rVV10": 8.02, "RPBE": 7.32, "rev-vdW-DF2": 8.67}, "methods_on_the_sign": "they agree", "bonds_cut": {"W–N": 3, "W–Cl": 1}, "net_bonds_gained_by_the_rest": {"W–Cl": 1}, "atoms_tried": 2, "largest_move_of_the_rest_Å": 1.34, "doubts": ["Some of these results are doubtful; see the notes after them."], "notes_on_the_results": {"doubts": ["It's magnetic in r²SCAN+rVV10 (3.4 μB over all atoms) but hardly or not at all in RPBE, so that may be r²SCAN's known excess of magnetism."]}}], "from_the_starting_surface": [{"leaves_as": "W(g)", "its_unpaired_electrons_in_r²SCAN+rVV10": 6, "energy_eV": {"r²SCAN+rVV10": 8.07, "RPBE": 7.47, "rev-vdW-DF2": 8.79}, "methods_on_the_sign": "they agree", "bonds_cut": {"W–N": 3}, "atoms_tried": 3, "largest_move_of_the_rest_Å": 0.22, "doubts": ["Some of these results are doubtful; see the notes after them."], "notes_on_the_results": {"doubts": ["It's magnetic in r²SCAN+rVV10 (3.2 μB over all atoms) but hardly or not at all in RPBE, so that may be r²SCAN's known excess of magnetism."]}}]}, "the_modified_layer": {"about": "All in r²SCAN+rVV10, as means over each group. For the surface's own atoms, two numbers are the values before and after the modification. Bonds are judged by distance. A back bond joins two of the starting surface's atoms, other than H and terminal groups, and counts as broken once it's 25% longer or another atom has gone into it. ICOHP (more negative for a stronger covalent bond, and not a bond energy) and the bond order ICOBI come from our DFT code's own, still provisional projection, and compare only between bonds of the same elements. Bader's charges are left out where their basins are in doubt. Löwdin's depend on the projection, and show only trends.", "added_atoms": [{"atoms": "1 Cl, bonded to 2 W", "height_over_those_Å": 2.08, "Bader_charge_e": -0.65, "Löwdin_charge_e": -0.34, "Cl–W": {"length_Å": 2.58, "range_Å": [2.53, 2.63], "ICOHP_eV": -2.41, "ICOBI": 0.37}}], "lowest_and_highest_added_atom_over_the_starting_top_Å": [1.79, 1.79], "mean_distance_to_the_nearest_like_added_atom_Å": {"Cl": 12.1}, "the_surface's_atoms": [{"atoms": "2 W, bonded to 1 Cl of the added atoms", "rise_Å": 0.03, "Bader_charge_e": [0.82, 1.01], "change_of_Löwdin_charge_e": 0.06, "back_bonds_an_atom": {"before": 3.5, "kept": 3.5}, "kept_back_bonds": {"to": "N, W", "length_Å": [2.292, 2.319], "ICOHP_eV": [-3.73, -3.52], "ICOBI": [0.6, 0.565]}}], "broken_back_bonds_in_the_cell": 0, "the_cell's_net_and_summed_absolute_moments_μB": {"before": [0.0, 3.0], "after": [0.04, 3.6], "note": "3.3 of that last sum lies on the held atoms at the slab's back, and not in the modified layer."}}, "levels_eV": {"work_function_before_and_after": {"r²SCAN+rVV10": [3.89, 4.04], "RPBE": [3.71, 3.86], "rev-vdW-DF2": [4.19, 4.33]}, "its_change": {"r²SCAN+rVV10": 0.15, "RPBE": 0.15, "rev-vdW-DF2": 0.13}}, "other_structures": {"others_that_r²SCAN+rVV10_relaxed_to_within_0.01_to_0.2_eV_a_cell": 1, "some_with_other_sites_or_bonds (which needn't be the next lowest)": [{"r²SCAN+rVV10_energy_above_this_one_eV_a_cell": 0.03, "added_atoms": "1 Cl bonded to 1 W. Broken bonds of the surface's own: 0."}, {"r²SCAN+rVV10_energy_above_this_one_eV_a_cell": 0.31, "added_atoms": "1 Cl bonded to 2 W. Broken bonds of the surface's own: 3."}]}, "structure": {"about": "Relaxed in r²SCAN+rVV10, in Cartesian Å, and without its 48 deepest atoms.", "cell": [[12.103, 0.0, 0.0], [0.0, 12.103, 0.0], [0.0, 0.0, 26.0]], "added": ["Cl 6.09 1.98 10.14"], "others": ["N 9.12 3.07 8.39", "N 2.98 9.03 8.39", "N 3.02 3.03 8.36", "N 12.10 6.05 8.36", "N 9.09 9.07 8.35", "N 0.00 12.10 8.35", "N 6.05 6.05 8.34", "W 7.58 1.64 8.12", "N 6.07 12.04 8.11", "W 1.51 1.54 8.09", "W 10.58 4.56 8.09", "W 1.51 7.56 8.09", "W 10.55 10.60 8.08", "W 7.56 7.62 8.08", "W 4.47 10.49 8.08", "W 4.48 4.56 8.07", "W 4.64 1.52 8.00", "W 10.61 1.51 7.99", "W 1.49 10.61 7.98", "W 1.51 4.55 7.98", "W 10.60 7.56 7.98", "W 4.55 7.55 7.97", "W 7.57 4.59 7.95", "W 7.54 10.59 7.95", "W 3.01 12.10 6.35", "W 9.08 0.03 6.35", "W 12.10 9.08 6.35", "W 12.10 3.03 6.35", "W 6.05 3.03 6.34", "W 9.08 6.06 6.34", "W 3.01 6.04 6.33", "W 6.05 9.08 6.33", "W 9.07 3.00 6.17", "W 3.03 3.00 6.16", "W 3.03 9.09 6.15", "W 0.00 12.10 6.14", "W 9.09 9.07 6.14", "W 0.01 6.06 6.13", "W 6.06 6.05 6.13", "N 10.58 4.54 6.08", "N 1.52 7.58 6.08", "N 1.51 1.51 6.08", "N 7.55 1.50 6.08", "N 10.59 10.59 6.07", "N 7.56 7.56 6.07", "N 4.54 4.54 6.07", "N 4.53 10.61 6.07", "W 6.03 12.10 6.02"]}, "notes_on_the_results": {"doubts": ["It's magnetic in r²SCAN+rVV10 (3.6 μB over all atoms) but hardly or not at all in RPBE, so that may be r²SCAN's known excess of magnetism.", "Of the starting surface: It's magnetic in r²SCAN+rVV10 (3.0 μB over all atoms) but hardly or not at all in RPBE, so that may be r²SCAN's known excess of magnetism."]}, "run_times": ["r²SCAN+rVV10 relaxation of the starting surface in our DFT code, with other functionals' single points (96 atoms): 5,191 s on 16 vCPUs (AMD EPYC).", "r²SCAN+rVV10 relaxations of a gas in our DFT code, with other functionals' single points, 5 runs (1 to 2 atoms): 29 to 565 s each on 8 vCPUs (AMD EPYC).", "relaxations with the treatment undone, on the learned potential PET-MAD-S (1.6): 36 s on 32 vCPUs (AMD EPYC 9755).", "r²SCAN+rVV10 relaxations of the surfaces that products leave behind, in our DFT code, with other functionals' single points, 2 runs (95 to 96 atoms): 3,436 to 8,164 s each on 32 vCPUs (AMD EPYC, Intel Xeon 6975P-C).", "basin hopping on the learned potentials PET-MAD-XS and PET-MAD-S (1.6), 2 runs (97 atoms): 706 to 932 s each on 16 vCPUs (AMD EPYC).", "r²SCAN+rVV10 relaxations of a coverage's candidates in our DFT code, with other functionals' single points (97 atoms): 19,819 s on 32 vCPUs (AMD EPYC)."]}